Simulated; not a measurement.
{"material": "amorphous Sb₄₅Ge₆Se₄₉", "nominal_atomic_percent": {"Ge": 6.0, "Sb": 45.0, "Se": 49.0}, "how_its_cells_were_made": "A learned potential (a NEP) cooled 6 melts of about 100 atoms (starting temperature 1200 K) at 0.7 K/ps, under 0.3 GPa, and another, PET-MAD, annealed them. VASP, in r²SCAN+rVV10 without spin, then relaxed each glass's atoms and volume at 0 K. The melts were cooled under a load, which was chosen to bring six trial glasses near their measured densities. So fast a quench leaves more disorder than a real glass has, and the composition may really crystallise or unmix.", "cell": "Number 4 of 6. One cell's values scatter about the glass's.", "atoms_in_the_cell": {"Ge": 6, "Sb": 46, "Se": 50}, "structure": {"method": "A learned potential's quench, last relaxed in r²SCAN+rVV10 by our DFT code.", "cubic_cell_side_angstrom": 14.541, "positions_angstrom": {"Ge": [[12.55, 11.61, 11.27], [7.39, 4.58, 2.79], [6.14, 12.28, 8.88], [11.95, 14.39, 2.68], [12.72, 14.15, 13.56], [10.93, 13.24, 6.01]], "Sb": [[12.56, 8.64, 2.94], [10.08, 11.55, 13.96], [13.79, 4.63, 11.01], [14.44, 10.23, 7.65], [12.25, 6.91, 13.61], [1.36, 9.81, 3.33], [6.04, 3.6, 14.06], [9.97, 4.98, 6.96], [1.71, 8.49, 12.35], [13.03, 11.46, 5.42], [9.08, 11.01, 2.88], [3.88, 12.24, 5.63], [6.89, 3.7, 11.27], [4.44, 8.68, 0.69], [6.0, 4.53, 7.49], [6.59, 13.3, 12.35], [13.52, 14.03, 8.9], [4.16, 0.89, 2.96], [2.98, 1.95, 6.38], [1.92, 13.55, 3.2], [12.8, 2.61, 6.7], [1.46, 12.53, 8.4], [1.5, 14.03, 0.45], [8.16, 1.64, 14.1], [6.21, 8.21, 10.62], [7.04, 0.63, 6.09], [8.83, 12.21, 9.33], [1.66, 0.57, 11.72], [2.03, 4.57, 5.41], [1.02, 5.97, 0.92], [13.63, 5.09, 3.03], [11.0, 9.3, 5.37], [5.88, 12.31, 0.46], [7.72, 9.68, 6.16], [10.93, 8.31, 9.49], [6.18, 6.58, 5.33], [5.14, 10.31, 7.35], [9.9, 3.85, 0.3], [3.73, 11.37, 2.89], [3.12, 3.31, 8.93], [4.73, 1.76, 10.78], [14.04, 12.02, 14.53], [9.18, 5.94, 10.35], [0.1, 1.91, 1.27], [3.54, 6.45, 13.48], [1.4, 7.19, 8.77]], "Se": [[13.88, 1.45, 12.55], [2.0, 9.84, 5.84], [11.53, 6.33, 2.01], [4.88, 6.06, 11.22], [11.64, 3.81, 8.71], [8.23, 7.51, 12.16], [12.18, 11.53, 8.92], [8.53, 9.67, 8.97], [10.87, 0.31, 7.7], [8.13, 11.19, 12.19], [5.95, 13.54, 4.32], [3.24, 6.35, 6.97], [4.96, 0.21, 0.55], [4.83, 12.08, 10.89], [11.19, 3.76, 5.01], [14.14, 7.18, 4.46], [13.14, 7.19, 10.95], [2.31, 2.9, 2.11], [5.17, 5.36, 3.23], [6.9, 9.92, 3.58], [7.76, 5.49, 0.53], [14.4, 8.21, 0.28], [11.28, 13.6, 11.72], [2.99, 10.32, 13.86], [8.67, 12.29, 6.55], [9.57, 9.42, 0.88], [3.09, 2.52, 12.71], [11.31, 0.81, 0.57], [5.35, 2.64, 5.5], [13.71, 4.72, 13.8], [7.93, 2.36, 2.73], [8.57, 6.04, 4.33], [13.7, 1.12, 3.66], [10.09, 14.49, 4.12], [0.03, 4.62, 7.04], [5.5, 14.5, 8.08], [8.19, 3.17, 7.81], [10.65, 4.72, 12.48], [12.33, 12.15, 2.2], [0.16, 13.96, 6.6], [2.77, 7.7, 2.58], [2.88, 8.99, 9.92], [7.19, 6.89, 8.54], [0.28, 11.84, 11.8], [8.66, 1.75, 11.52], [11.52, 9.85, 12.45], [0.93, 1.96, 9.56], [8.25, 13.03, 1.35], [11.84, 7.52, 7.11], [1.7, 5.48, 10.81]]}}, "density": {"method": "The volume that VASP's r²SCAN+rVV10 gave after the learned potential's quench.", "known_error": "It was about 4% under the measured density in 32 chalcogenide glasses and films.", "g_per_cm3": 5.39}, "thermal_conductivity": {"method": "Calculated by the harmonic theory of Allen and Feldman, in r²SCAN+rVV10 without spin, by our plane-wave PAW DFT code. That relaxed the cell's atoms again at its volume, to 0.003 eV/Å, and found its force constants by perturbation theory, at 300 eV and Γ. They were interpolated to 4×4×4 wavevectors, with the long-ranged forces of the Born charges. A mode's diffusivity sums its couplings to the others by the heat flux, and we gave that sum's delta function a Gaussian's standard deviation of 0.33 meV, which is four spacings of the lower half of the modes. The modes have Bose–Einstein statistics, and the structure is frozen at every temperature. Anharmonicity, the long free paths of sound waves, any electrons' heat and a film's interfaces are left out.", "known_error": "It usually reads low, and it failed its check on changes. For about 35 chalcogenide glasses and films at room temperature, it gave a median of about 0.75 of the measured value, and 0.6 to 1.15 for eight in ten. Most bulk selenides read about 0.7, as did Ge₂Sb₂Te₅, the best-measured film, while one laboratory's films and two Te-rich glasses mostly read high. It followed the changes among bulk Ge–Ga–Se glasses, but among like tellurides it did worse than assuming none. Other temperatures are unchecked, and many such glasses soften or crystallise below 600 K.", "at_300_k_w_per_m_k": 0.159, "along_x_y_and_z_at_300_k_w_per_m_k": [0.162, 0.126, 0.191], "by_temperature_w_per_m_k": {"100 K": 0.146, "150 K": 0.154, "200 K": 0.157, "250 K": 0.159, "300 K": 0.159, "400 K": 0.16, "500 K": 0.161, "600 K": 0.161}}, "dielectric_response": {"method": "Perturbation theory in r²SCAN+rVV10 by our DFT code, on one shifted k-point, with the ions' part from the harmonic modes at Γ. One soft mode can dominate that part in a cell.", "known_error": "These weren't checked against measurements, and defect levels in a quenched cell's gap can inflate them. In 99 chalcogenide cells the electronic constant was a median 6% above that of a method in VASP, and the static one 9%. In this cell, the program warned that the k-points may be too few for this response.", "electronic_dielectric_constant": 14.6, "static_dielectric_constant": 34.6, "mean_born_charges_e": {"Ge": 2.42, "Sb": 2.21, "Se": -2.32}}, "run_times": ["r²SCAN+rVV10 relaxation, perturbation theory with a field and Allen–Feldman sums in our DFT code (102 atoms): 1,271 s on 16 vCPUs (AMD EPYC)."]}